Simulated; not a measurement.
{"formula": "NiRhBi2", "space_group": "P-3m1", "property": "orbital make-up of the electronic states", "method": {"name": "r²SCAN, with Löwdin's projections of the states", "program": "our DFT code", "known_error": "In our tests on 61 crystals, our DFT code and VASP agreed within 0.05 eV on a centre and 1 point on a share nine times in ten, but another choice of orbitals often changes a share by 10 to 60% of itself, and typically moves a centre by 0.1 eV, or by 0.3 for an early metal's d and 0.7 for a metal's p."}, "notes": ["Our DFT code projects the states on free atoms' orbitals, made orthogonal by Löwdin's method, and our own script averages over energy, so counts and shares are approximate.", "A shell's centre is the mean energy of the middle 80% of its filled states, over all its element's atoms, and its marks are the means around their 10% and 90% points. Its count includes its share of the bonds, so a formally empty shell has one too.", "Energies are from the Fermi level, and states are counted down to −12 eV, or −17 for Bi 6s and Bi 6p. A shell may have gaps between its marks, so its centre is a mean and needn't be a level. Weight in a distant band can pull a mark far out, and the centre too.", "Densities of states are of both spins, and are converged to about 5%, except beside narrow peaks and in dips. Those at the Fermi level are averaged over about 0.1 eV, so beside a steep edge they take in its tail.", "The rest of the states lies in shells that aren't named, such as most elements' outer s, or in no orbital, as between the atoms. Most metals' empty p shells aren't projected on, so their neighbours' counts and shares take in part of that weight.", "These states are calculated without spin–orbit coupling, which would split Bi 6p."], "structure": {"cell": {"a": 4.147, "c": 5.416}, "sites": [["Ni", "1a", 0, 0, 0], ["Rh", "1b", 0, 0, 0.5], ["Bi", "2d", "1/3", "2/3", 0.2427]], "relaxed_in": "r²SCAN", "starting_structure": "a calculated one, made by putting other elements into a structure from the Materials Project or the Crystallography Open Database and relaxing it with the learned potential PET-OMat"}, "values": {"filled_shells": {"Ni 3d": {"electrons_per_atom": 8.9, "centre_eV": -1.81, "lower_mark_eV": -3.2, "upper_mark_eV": -0.9}, "Rh 4d": {"electrons_per_atom": 8.5, "centre_eV": -2.47, "lower_mark_eV": -4.4, "upper_mark_eV": -0.9}, "Bi 6s": {"electrons_per_atom": 1.8, "centre_eV": -11.41, "lower_mark_eV": -12.6, "upper_mark_eV": -6.7}, "Bi 6p": {"electrons_per_atom": 3.2, "centre_eV": -3.61, "lower_mark_eV": -5.9, "upper_mark_eV": -1.1}}, "states_at_the_fermi_level_per_eV_per_atom": 0.58, "mean_states_per_eV_per_atom_in_ranges_from_the_fermi_level": {"−1.5 to 0 eV": 1.01, "−0.3 to 0 eV": 0.6, "0 to 0.3 eV": 0.6, "0 to 1.5 eV": 0.46}, "shares_at_the_fermi_level_percent": {"Bi 6p": 33, "Rh 4d": 28, "Ni 3d": 27, "Bi 6s": 6, "the rest": 6}, "states_at_the_fermi_level_per_eV_per_atom_of_its_element": {"Ni 3d": 0.64, "Rh 4d": 0.66, "Bi 6s": 0.073, "Bi 6p": 0.38}}, "ground_state": {"method": "r²SCAN", "program": "our DFT code", "energy_above_hull_meV_per_atom": 83, "magnetic_order": "none"}, "notes_on_the_results": {"notes": ["Within 1.5 eV of the Fermi level the density of states, per eV and atom and averaged over about 0.1 eV, is highest (2.10) at −1.15 eV. Within 1.5 eV of the Fermi level it is lowest (0.26) at +1.35 eV."]}, "run_times": {"this_property": ["Our DFT code, r²SCAN single point with density of states (4 atoms, 700 k-points, 3,888-point k-mesh for the density of states): 19 s on 4 vCPUs (AMD EPYC)."]}}